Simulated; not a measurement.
{"formula": "Fe4Rh2GaSi", "space_group": "P-4m2", "property": "relaxed structure and formation energy", "method": {"name": "r²SCAN", "program": "dft", "known_error": "On magnetic metals in our tests, it missed measured formation enthalpies by 0.08 eV per atom and volumes by 2% on average. Its competing phases and elements may have used any of our builds. Put on one zero, their energies agreed within 0.13 meV per atom in nine of ten, but about one magnetic run in fifty ended in another state."}, "notes": ["A learned potential took the relaxation's first steps, and DFT finished it. No distortion of lower symmetry was looked for, except any that an order of spins or orbitals brings, so the crystal may be unstable against one.", "The hull is built from a list of measured and predicted phases of these elements, in the same method. Most of those were relaxed by a learned potential and then loosely by DFT, which in a few left the potential's cell as it was.", "In our tests the cohesive energies of 22 transition metals missed by 0.4 eV per atom on average, and a compound carries its elements' errors in proportion.", "The states at the Fermi level are averaged over about 0.1 eV.", "A label such as Fe1 counts that element's sites, in the structure's order.", "Our list of phases has no other structure of this formula, so none was compared.", "r²SCAN puts the magnetic metals Cr, Fe and Co too low in energy beside many of their compounds, so one that has been made can seem unstable, most of all where that element is among its competing phases. In our tests, the formation energies of CoSb, Co₂P, Zr₂Co, HfCo₂, FeGe, FeSi and Cr₃Si lay about 0.1 to 0.2 eV per atom above measured ones, but those of Pt's alloys with Cr or Fe (CrPt₃, FePt, FePt₃ and Fe₃Pt) lay about as far below.", "r²SCAN can give a metal moments that are too large, or that the real one lacks, and can choose the wrong order."], "structure": {"cell": {"a": 4.119, "c": 5.832}, "sites": [["Fe", "1a", 0, 0, 0], ["Fe", "1c", 0.5, 0.5, 0.5], ["Fe", "2g", 0, 0.5, 0.2555], ["Rh", "2g", 0, 0.5, 0.7413], ["Ga", "1b", 0.5, 0.5, 0], ["Si", "1d", 0, 0, 0.5]], "relaxed_in": "r²SCAN", "before_relaxation": {"source": "a calculated one from the Open Quantum Materials Database", "space_group": "P-4m2", "cell": {"a": 4.132, "c": 5.848}, "sites": [["Fe", "1a", 0, 0, 0], ["Fe", "1c", 0.5, 0.5, 0.5], ["Fe", "2g", 0, 0.5, 0.2555], ["Rh", "2g", 0, 0.5, 0.7407], ["Ga", "1b", 0.5, 0.5, 0], ["Si", "1d", 0, 0, 0.5]]}}, "values": {"formation_energy_eV_per_atom": -0.349, "energy_above_hull_meV_per_atom": 66, "cohesive_energy_eV_per_atom": 4.98, "band_gap_eV": 0.0, "states_at_fermi_level_per_eV_per_atom": 0.6, "unenhanced_sommerfeld_coefficient_mJ_per_K2_per_mol_of_atoms": 1.42, "density_g_per_cm3": 8.84, "volume_Å3_per_atom": 12.37, "magnetic_order": "ferromagnetic", "kind_of_order_is_decided_in_this_method": true, "net_moment_μB_per_formula_unit": 10.63, "dimensions_of_bonding": 3, "is_polar": false, "nearest_neighbours_Å": {"Fe–Rh": 2.49, "Rh–Si": 2.49, "Fe–Fe": 2.51, "Fe–Ga": 2.54}, "neighbours": {"Fe1": "4 Fe at 2.54 Å, 4 Rh at 2.55 Å, 4 Ga at 2.91 Å and 2 Si at 2.92 Å", "Fe2": "4 Rh at 2.49 Å, 4 Fe at 2.51 Å, 4 Si at 2.91 Å and 2 Ga at 2.92 Å", "Fe3": "4 Fe (2 at 2.51 and 2 at 2.54 Å), 2 Si at 2.51 Å, 2 Ga at 2.54 Å and 6 Rh (1 at 2.83, 4 at 2.91 and 1 at 3.00 Å)", "Rh": "10 Fe at 2.49 to 3.00 Å, 2 Si at 2.49 Å and 2 Ga at 2.55 Å", "Ga": "10 Fe (4 at 2.54, 4 at 2.91 and 2 at 2.92 Å) and 4 Rh at 2.55 Å", "Si": "4 Rh at 2.49 Å and 10 Fe (4 at 2.51, 4 at 2.91 and 2 at 2.92 Å)"}, "lowest_mixture_of_other_formulas": [{"formula": "Fe2RhSi", "space_group": "P4/nmm", "share_of_atoms": 0.5, "formation_energy_eV_per_atom": -0.466, "structure_is_from": "our own calculations"}, {"formula": "RhGa", "space_group": "Pm-3m", "share_of_atoms": 0.25, "formation_energy_eV_per_atom": -0.727, "structure_is_from": "the Materials Project"}, {"formula": "Fe", "share_of_atoms": 0.25}], "energy_above_that_mixture_meV_per_atom": 66}, "notes_on_the_results": {"notes": ["The formation energy is relative to ferromagnetic bcc Fe, fcc Rh, α-Ga and diamond Si."]}, "run_times": {"relaxation_and_ground_state": ["The learned potential PET-OMat, first guess at the structure, which DFT may not use (8 atoms): 7 s on 4 vCPUs (Intel Xeon).", "r²SCAN single point, 16 runs: from 9 s (8 atoms, 288 k-points, light settings) to 47 s (8 atoms, 864 k-points, spin-polarised) on 4 vCPUs (AMD EPYC), summing to 5.7 min.", "r²SCAN single point, 7 runs (16 atoms, spin-polarised): from 11 s (144 k-points, light settings) to 38 s (420 k-points) on 16 vCPUs (AMD EPYC), summing to 2.3 min.", "r²SCAN relaxation, 5 runs (spin-polarised): from 15 s (8 atoms, 392 k-points, 5 steps) to 49 s (16 atoms, 200 k-points, 6 steps) on 16 vCPUs (AMD EPYC), summing to 2.8 min.", "r²SCAN single point with band energies (8 atoms, 864 k-points, bands at 207 k-points, spin-polarised): 25 s on 16 vCPUs (AMD EPYC).", "Together these used 1.9 vCPU-hours."]}}